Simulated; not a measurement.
{"formula": "YNbO4", "space_group": "I4_1/a", "property": "point defect", "of": {"defect": "Ho on Y's site"}, "method": {"name": "r²SCAN supercell at one k-point, searched from several starting structures in PBEsol, corrected for its size, and set against HSE06's band edges, with the 4f electrons of Ho held in the core, as many as Ho³⁺ has", "program": "VASP 6.6.1, with our DFT code for the band edges and the permittivity, and pydefect 0.10.1 for the correction", "known_error": "This sort of defect wasn't checked systematically, but donors' levels deeper than 0.1 eV were 0.4 eV from measured ones on average, and anion vacancies' 0.6 eV; any level at which the 4f shell of Ho gains or loses an electron is missing, and so is any charge that needs one; formation energies were 0.5 eV off for Schottky and Frenkel pairs, nearly all in halides, and a like calculation of neutral oxygen vacancies was 0.8 eV off."}, "notes": ["Charges from +2 to −2 were calculated, in a supercell of 60 atoms whose images lie 9.9 Å apart. There, at one mean-value k-point, away from Γ, VASP relaxed 15 defect structures with PBEsol, and then, with r²SCAN, the best at each charge that the defect held. A relaxation stops, often at its first step in the second functional, once it is predicted to gain under 4 meV more in the first or 8 meV in the second, and that gain is counted. One that runs out of steps may have up to 50 meV left. The size correction (after Kumagai and Oba) uses a static permittivity of 14 to 21 by axis.", "The 4f electrons of Ho are held in the core, so any band edge, level or trapping that they would bring is left out.", "O₂ is taken as no richer than at 1000 K and 1 bar, and all else is at 0 K.", "The remaining notes are on the crystal's structure and ground state.", "A measured crystal that otherwise matches it is reported with a distortion to a lower symmetry, which the calculated one lacks.", "In a wide-gap oxide of Ti, V, Nb, Ta, Mo or W, the gap in r²SCAN is typically 0 to 15% below the measured edge of absorption, by our tests."], "caution": "Some of these results are doubtful; see the notes after them.", "structure": {"origin_choice": 2, "cell": {"a": 5.198, "c": 10.983}, "sites": [["Y", "4a", 0, 0.25, 0.125], ["Nb", "4b", 0, 0.25, 0.625], ["O", "16f", 0.1774, 0, 0.2853]], "relaxed_in": "r²SCAN", "starting_structure": "a calculated one from the Materials Project"}, "values": {"host_band_gap_eV": 5.46, "stable_charges": [0], "further_charges_may_be_stable": true, "transition_levels": [], "formation_energy_with_fermi_level_at_valence_band_top_eV": {"0": 0.14}, "formation_energy_with_fermi_level_in_mid_gap_eV": 0.14, "growth_for_these_energies": {"favours_the_defect": "most", "chemical_potentials_from_elements_at_0_K_eV": {"Ho": -3.41, "Y": -3.21}, "in_equilibrium_with": ["solid HoNbO₄ from the Materials Project"]}}, "ground_state": {"method": "r²SCAN", "program": "our DFT code", "energy_above_hull_meV_per_atom": 0, "magnetic_order": "none"}, "notes_on_the_results": {"notes": ["Aligned by the mean electrostatic potential, HSE06's valence-band top lies 0.71 eV below r²SCAN's, and its conduction-band bottom 0.44 eV above r²SCAN's, whose gap is 4.31 eV with the supercell's settings. Unless it is said below, a deep level stays put while those edges move, so its depth changes by that edge's shift.", "At a charge of 0, it has 8 O at 2.32 to 2.36 Å, where Y had 8 O at 2.34 to 2.37 Å. At a charge of +2, it has 8 O at 2.22 to 2.47 Å, where Y had 8 O at 2.34 to 2.37 Å, and one O atom has moved 1.1 Å off its site.", "The following capture's numbers are only for information, and aren't settled, since the energy of one of its two charges isn't. At a charge of +1 the defect can capture an electron from the conduction-band bottom, which frees 5.00 eV. The atoms then move, by 3.1 amu^½ Å in mass-weighted distance, and give 1.09 eV to phonons, so the emission peaks at 3.91 eV. Of that relaxation, 0.33 eV is the correction for the cell's size, mostly for the ions' polarisation beyond it. The motion and its forces are only those within the cell. By the forces that set off that motion, the phonons' mean energy is 51 meV, and so the Huang–Rhys factor is 21. That makes the band 0.56 eV wide at half its height in the cold, and 0.64 eV at 300 K. The two states' parabolas cross 3.5 eV up, which is the classical barrier to capture without light. Any error in HSE06's gap passes into these energies. This capture is at the level (+1/0), 0.45 eV above the valence-band top and 5.00 eV below the conduction-band bottom. That isn't among the levels above, since the state at a charge of +1 misses being stable by 0.21 eV where it comes nearest. In that state the hole traps itself. 61% of its orbital is on one O, with 11% on another O nearby. The first O's 2 bonds to Nb, of 1.90 to 2.74 Å, lengthen by 0.14 Å, its bond to Ho, of 2.32 Å, lengthens by 0.05 Å, and its bond to Y, of 2.37 Å, lengthens by 0.08 Å.", "At a charge of +2, but for the move of the valence-band top to HSE06's, holes are bound hardly more deeply than in the perfect crystal, if at all, and may lie on the host. So that charge isn't counted. The charge +1 misses being stable by 0.21 eV. But its hole is taken to move with the valence-band top from r²SCAN to HSE06, which adds 0.71 eV, while those at +2 aren't, in much the same structure. So it may be stable, and its energy and levels aren't settled. Whether a charge more positive than 0 is stable isn't known, since that turns on an energy that this method can't give.", "These numbers aren't settled, and are only for information. With the Fermi level at the valence-band top, the formation energy came out at −1.18 eV at a charge of +2 and −0.32 eV at +1. A localised carrier's energy is from an orbital of the distorted cell without it, and moves with its band edge from r²SCAN to HSE06. Counted from the valence-band top, the runs put the level (+2/0) at 0.66 eV.", "An electron that might trap itself beside it wasn't sought. This Ho has no valence electron left to give once the defect's charge is 0, so at +2 the further holes are on the host's atoms, some of which may have formed a new bond. Only the nearest neighbours are listed, so longer bonds may be left out. In such a compound of Nb, HSE06's gap may be too wide as well as too narrow, and the levels' depths err with it. The edges' error also passes into the formation energies of charged states, and of those with a shallow or localised carrier.", "Another form of this crystal is 3 meV per atom lower, so this one may be unstable to a distortion that this supercell can't hold."]}, "run_times": {"this_property": ["Our DFT code, r²SCAN single point (12 atoms, 75 k-points): 5 s on 4 vCPUs (AMD EPYC).", "Our DFT code, HSE06 single point with band energies (12 atoms, 32 k-points, bands at 3 k-points): 29 s on 16 vCPUs (AMD EPYC).", "Our DFT code, r²SCAN single point with band energies (12 atoms, 128 k-points, bands at 4 k-points): 8 s on 4 vCPUs (AMD EPYC).", "Our DFT code, r²SCAN DFPT Γ-point phonons, permittivity and Born charges with their ground state (12 atoms, 75 k-points, further k-points of its own for the field's response): 14 s on 16 vCPUs (AMD EPYC).", "pydefect, finite-size charge corrections, 19 runs: 2 to 4 s each on 4 vCPUs, summing to 48 s.", "Its runs, timed or not, include those on the perfect crystal, and any on an element, but not those behind its hull of competing phases."]}}